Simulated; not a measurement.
{"formula": "Li4Dy3ScS8", "space_group": "R-3m", "property": "effective masses", "method": {"name": "r²SCAN without spin–orbit coupling or phonons, as the bare bands' conductivity masses, averaged over each edge's carriers at 300 K", "program": "Our DFT code and BoltzTraP2 26.3.1", "known_error": "We have no test with 4f electrons in the core, and in our tests against HSE06 with spin–orbit coupling, r²SCAN's mean masses were 8% off for the electrons of 12 semiconductors and 13% off for the holes of nine, which were mostly too light."}, "notes": ["A carrier's mass is the harmonic mean over directions.", "The distance to the next band is the least at one k-point, among the states within 0.1 eV of the edge.", "Real 4f levels, which are left out, can lie within the gap, and then take the place of a band edge.", "The calculated cell is nearly 4 copies of a smaller one. That folds the bands, so the next band can be the same one, brought from another wavevector.", "The remaining notes are on the crystal's structure and ground state.", "Dy is calculated as trivalent, with its 4f electrons held in the core, so their moment and levels are left out. Its PAW file is pslibrary's, regenerated with an added f projector that was set by agreement with VASP.", "The gap in r²SCAN is usually too narrow, but the 4f levels that are left out, above all Pr's and Tb's, can really lie inside a wide gap, and make the real one narrower still."], "structure": {"cell": {"a": 7.705, "c": 18.445}, "sites": [["Li", "3a", 0, 0, 0], ["Li", "9e", 0.5, 0, 0], ["Dy", "9d", 0.5, 0, 0.5], ["Sc", "3b", 0, 0, 0.5], ["S", "6c", 0, 0, 0.2506], ["S", "18h", 0.1611, 0.8389, 0.5818]], "relaxed_in": "r²SCAN", "starting_structure": "a calculated one from the Alexandria database"}, "values": {"electron_mass_mₑ": 0.64, "electron_masses_by_direction_mₑ": {"in the ab plane": 0.56, "along c": 0.85}, "electron_density_of_states_mass_mₑ": 0.63, "effective_density_of_conduction_states_at_300_K_per_cm3": 1.3e+19, "distance_to_the_next_conduction_band_eV": 0.06, "hole_mass_mₑ": 0.95, "hole_masses_by_direction_mₑ": {"in the ab plane": 2.1, "along c": 0.46}, "hole_density_of_states_mass_mₑ": 2.8, "effective_density_of_valence_states_at_300_K_per_cm3": 1.2e+20, "distance_to_the_next_valence_band_eV": 0.01}, "ground_state": {"method": "r²SCAN", "program": "our DFT code", "energy_above_hull_meV_per_atom": 9, "magnetic_order_without_4f_moments": "none"}, "run_times": {"this_property": ["Our DFT code, r²SCAN single point with band energies, 3 runs (16 atoms, 3×3×3 k-mesh): from 10 s (bands at 5 k-points) to 19 s (bands at 31 k-points) on 4 vCPUs (Intel Xeon), summing to 39 s.", "Our DFT code, r²SCAN single point with band energies, 4 runs (16 atoms, 3×3×3 k-mesh): from 8 s (bands at 111 k-points) to 23 s (bands at 320 k-points) on 16 vCPUs (Intel Xeon), summing to 62 s.", "BoltzTraP2, band interpolation and Boltzmann transport (16 atoms, 6 bands, 243 irreducible k-points): 20 s on 4 vCPUs (AMD EPYC).", "Together these used 20 vCPU-minutes."]}}